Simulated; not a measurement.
{"formula": "KPu2F6", "space_group": "I4/mmm", "property": "band gap", "method": {"name": "HSE06, without phonons or spin–orbit coupling", "program": "dft", "known_error": "In our tests HSE06 left no gap in two magnets that are measured to have one of about 1 eV or more."}, "notes": ["The calculation keeps the crystal's symmetry, so it could miss a gap that needs orbitals or charges to order, or atoms to pair.", "The remaining notes are on the crystal's structure and ground state.", "A partly filled 5f shell has several states in r²SCAN, and a calculation can end in one that is up to 0.1 eV per atom above the lowest, with another gap and another ranking of the magnetic orders. In our tests, r²SCAN's volumes for metals with moments on plutonium ran from 6% too small to 10% too large.", "The ground state's moments on plutonium are the spins alone, without the orbital moments that spin–orbit coupling brings. The real moments on plutonium, and their order, may be quite different, and in many such metals they vanish.", "DFT can miss strong correlation in the 5f bands of plutonium, so the real states at the Fermi level may be quite different.", "Without a U, r²SCAN can turn an insulating oxide or halide with moments into a metal.", "r²SCAN can give a metal moments that are too large, or that the real one lacks, and can choose the wrong order."], "caution": "The crystal's structure or ground state is in some doubt; see the notes after the results.", "values": {"band_gap_eV": 0.0}, "structure": {"cell": {"a": 4.084, "c": 18.155}, "sites": [["K", "2a", 0, 0, 0], ["Pu", "4e", 0, 0, 0.3356], ["F", "4d", 0, 0.5, 0.25], ["F", "8g", 0, 0.5, 0.096]], "relaxed_in": "r²SCAN", "starting_structure": "a calculated one from the Alexandria database"}, "ground_state": {"method": "r²SCAN", "program": "dft", "energy_above_hull_meV_per_atom": 8, "band_gap_eV": 0.0, "band_gap_with_spin_orbit_eV": 0.0, "magnetic_order": "antiferromagnetic", "kind_of_order_is_decided_in_this_method": false}, "notes_on_the_results": {"notes": ["The remaining notes are on the crystal's structure and ground state.", "The magnetic order is undecided, since the lowest states are too close to rank with confidence.", "A distortion to a lower symmetry strains the crystal by up to 0.8% and shifts atoms by up to 0.02 Å, which is averaged out in the structure that is given.", "Spin–orbit coupling takes the ground state's density of states at the Fermi level from 0.69 to 0.88 per eV per atom. So large a change may come from a sharp peak, and is then unreliable."]}, "run_times": {"this_property": ["HSE06 single point with band energies, 2 runs (9 atoms, 147 k-points, bands at 8 k-points, spin-polarised): 5.7 to 7.0 min each on 16 vCPUs (AMD EPYC).", "PBEsol+U single point, 3 runs (9 atoms, 25 k-points, spin-polarised): 12 to 13 s each on 4 vCPUs (AMD EPYC), summing to 38 s.", "PBEsol+U search for the lowest filling of the orbitals (9 atoms, 25 k-points, spin-polarised, light settings): 39 s on 4 vCPUs (AMD EPYC).", "Together these used 3.5 vCPU-hours."]}}